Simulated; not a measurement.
{"material": "amorphous B₃₇Si₃₂Ca₃₁ oxide", "nominal_atomic_percent": {"B": 14.77, "Ca": 12.38, "O": 60.08, "Si": 12.77}, "how_its_cells_were_made": "The learned potential PET-MAD-S 1.6 cooled 6 melts of about 102 atoms (starting temperature 3300 to 4200 K) at 90 to 120 K/ps, with its pressure corrected to DFT's, to 45% of their starting temperature, and then to 300 K in a few ps. VASP, in r²SCAN+rVV10 without spin, then relaxed each glass's atoms and volume at 0 K. Springs kept the hot anions from pairing. So fast a quench leaves more disorder than a real glass has, and the composition may really crystallise or unmix.", "caution": "Some of these results are doubtful; see the notes after them.", "cells": 6, "density": {"method": "The volume that VASP's r²SCAN+rVV10 gave after the learned potential's quench.", "known_error": "It was 4% from the measured density (root mean square) in 45 oxide glasses and dense films.", "g_per_cm3": 2.56}, "thermal_conductivity": {"method": "Calculated by the harmonic theory of Allen and Feldman, in r²SCAN+rVV10 without spin, by our plane-wave PAW DFT code. That relaxed each cell's atoms again at its volume, to 0.003 eV/Å, and found its force constants by perturbation theory, at 500 eV and Γ. They were interpolated to 4×4×4 wavevectors, with the long-ranged forces of the Born charges. A mode's diffusivity sums its couplings to the others by the heat flux, and we gave that sum's delta function a Gaussian's standard deviation of 1.4 to 1.5 meV, which is four spacings of the lower half of the modes. The modes have Bose–Einstein statistics, and the structure is frozen at every temperature. Anharmonicity, the long free paths of sound waves, any electrons' heat and a film's interfaces are left out.", "known_error": "It usually reads low, and it failed its check on films. For about 55 bulk oxide glasses at room temperature, it gave a median 0.8 of the measured value, and 0.65 to 1.1 for eight in ten. About a quarter of those were measured as diffusivities, which we multiplied by our own heat capacities. For 19 oxide and nitride films the median was 0.8 too, but that range was 0.5 to 1.6, and it predicted the changes between one laboratory's films no better than assuming none. In–Zn and In–Ga–Zn oxides read 0.45 to 0.75, and no oxide of Hf or Zr could be checked. Other temperatures are nearly unchecked, and the cold values can be much lower still, as Si₃N₄'s was at 100 K.", "numerical_tests": "In tests on three to fourteen oxide cells each, other k-points, a higher cutoff or HSE06 moved the value at 300 K by under 2%. Twice the atoms moved Al₂O₃'s by 2%, and SiO₂'s by −1 ± 8%. VASP's force constants, with our own sum, agreed within 3% in two cells.", "cautions": ["Some of these results are doubtful; see the notes after them."], "at_300_k_w_per_m_k": 0.732, "its_standard_error_over_the_cells": 0.02, "by_cell_at_300_k_w_per_m_k": {"1": 0.808, "2": 0.667, "3": 0.707, "4": 0.753, "5": 0.735, "6": 0.719}, "thermal_diffusivity_at_300_k_mm2_per_s": 0.369, "by_temperature_w_per_m_k": {"100 K": 0.412, "150 K": 0.545, "200 K": 0.63, "250 K": 0.689, "300 K": 0.732, "400 K": 0.791, "500 K": 0.828, "600 K": 0.853}, "notes_on_the_results": {"cautions": ["In cells 1, 5 and 6, some interpolated modes away from Γ are imaginary, and are left out."]}}, "minimum_thermal_conductivity": {"method": "Cahill and Pohl's formula, for comparison, with the speeds of sound from Voigt's averages of VASP's r²SCAN+rVV10 elastic constants. For those a learned potential proposed how the ions follow a strain.", "known_error": "For about 75 oxides and nitrides, the value at 300 K was a median 1.0 times the measured one, and 0.7 to 1.6 for eight in ten. Such cells' Young's moduli average about a fifth under the measured ones, so the speeds are probably a tenth low.", "longitudinal_and_transverse_speeds_km_per_s": [5.76, 3.08], "at_300_k_w_per_m_k": 1.1, "at_high_temperature_w_per_m_k": 1.2}, "thermodynamics": {"method": "Our harmonic sums over the same r²SCAN+rVV10 modes of our DFT code, at constant volume.", "known_error": "They weren't checked against measurements. They leave out anharmonicity, expansion, the glass transition and the configurational entropy.", "heat_capacity_j_per_g_k": {"100 K": 0.305, "150 K": 0.46, "200 K": 0.585, "250 K": 0.688, "300 K": 0.773, "400 K": 0.903, "500 K": 0.993, "600 K": 1.06}, "vibrational_entropy_at_300_k_j_per_k_and_mole_of_atoms": 15.5, "zero_point_energy_mev_per_atom": 102.0}, "vibrations": {"method": "Our sums over the same harmonic r²SCAN+rVV10 modes and Allen–Feldman diffusivities of our DFT code, with the cells pooled. A participation ratio is 1 where all atoms share a mode's energy equally.", "known_error": "They weren't checked against measurements. In four cells of various glasses, VASP's wavenumbers agreed within about 5 cm⁻¹ (root mean square). So small a cell describes the lowest band poorly, and overstates a localised mode's participation ratio.", "columns": ["per cent of the modes", "their mean diffusivity in mm²/s", "per cent of the conductivity at 300 K", "their mean participation ratio at Γ", "per cent of the infrared intensity at Γ, by the Born charges of every cell"], "by_wavenumber_per_cm": {"0 to 100": [6.7, 0.749, 22.1, 0.37, 0.5], "100 to 200": [14.6, 0.523, 32.4, 0.37, 2.3], "200 to 300": [13.7, 0.389, 21.0, 0.36, 4.5], "300 to 400": [11.0, 0.275, 10.7, 0.37, 4.9], "400 to 500": [9.4, 0.218, 6.3, 0.35, 5.9], "500 to 600": [7.0, 0.15, 2.7, 0.29, 4.1], "600 to 700": [6.0, 0.116, 1.4, 0.2, 3.3], "700 to 800": [5.8, 0.121, 1.2, 0.19, 4.4], "800 to 900": [3.7, 0.094, 0.5, 0.15, 5.6], "900 to 1000": [5.1, 0.115, 0.6, 0.14, 12.5], "1000 to 1100": [6.1, 0.145, 0.7, 0.15, 14.3], "1100 to 1200": [3.4, 0.134, 0.3, 0.1, 10.0], "1200 to 1300": [2.1, 0.126, 0.1, 0.07, 7.0], "1300 to 1400": [2.0, 0.11, 0.1, 0.06, 9.4], "1400 to 1500": [2.6, 0.162, 0.1, 0.06, 9.0], "1500 to 1600": [0.7, 0.094, 0.0, 0.04, 1.9], "1900 to 2000": [0.1, 0.008, 0.0, 0.02, 0.2], "2000 to 2100": [0.1, 0.017, 0.0, 0.02, 0.3]}}, "dielectric_response": {"method": "Perturbation theory in r²SCAN+rVV10 by our DFT code, on a shifted 2×2×2 mesh, with the ions' part from the harmonic modes at Γ. One soft mode can dominate that part in a cell, so these are medians over every cell.", "known_error": "These weren't themselves checked against measurements. In 356 oxide cells both constants were a median 2% above those of a method in VASP, whose static constant erred by about 25% against measured oxides. That one was 1.6 to 1.8 times too high for five of nine films with much La or Zr, and only 0.4 to 0.6 of the four highest measured constants, those of Nb₂O₅, SrTa₂O₆, LaLuO₃ and a bismuth borate.", "electronic_dielectric_constant": 2.53, "static_dielectric_constant": 6.85, "mean_born_charges_e": {"B": 2.19, "Ca": 2.36, "O": -1.7, "Si": 3.13}}, "notes_on_the_results": {"caution": ["In these cells, as last relaxed in r²SCAN+rVV10 by our DFT code, boron has only two neighbours within 2 Å at 2 of 90 sites. The learned potential's fast quench often leaves such atoms, which a real glass needn't have. In r²SCAN+rVV10, cells with them typically have a harmonic mode at 1,800 to 2,100 cm⁻¹, which cells without them lack."]}, "run_times": ["r²SCAN+rVV10 relaxation, perturbation theory with a field and Allen–Feldman sums in our DFT code, 6 runs (98 to 105 atoms): 400 to 530 s each on 16 vCPUs (AMD EPYC)."]}